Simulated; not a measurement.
{"material": "amorphous Sc₂Ti₂O₇ on monolayer MoS₂", "family": "amorphous insulators on monolayer channels", "design": {"channel": "MoS2", "host": "Ti", "guest": "Sc", "share": 0.5, "nitrogen": 0}, "what": "one cell of amorphous Sc₂Ti₂O₇", "formula": "Sc20Ti20O70", "method": "Quenched from the melt with the learned potential PET-MAD, which also gave the vibrations, and relaxed with its cell in r²SCAN (our DFT code). The gap with vibrations is from one snapshot, so its difference from the gap at rest is noisy. A gap is at Γ. It passes over one filled level for every 20 anions, and up to as many empty ones that are spread over fewer than ten atoms. The optical permittivity is from r²SCAN in VASP.", "check_against_measurements": {"summary": "This method failed its check, against 20 barriers for holes by photoemission on MoS₂ and WS₂ of one or more layers. A change of insulator was 1.31 eV off (root mean square), where 0.5 was allowed and predicting no change gives 1.28. The values were 1.0 eV off, and the worst, one each of TiO₂ and ZnO, 2.5 eV. Three changes of channel on silica were 0.95 eV off, against 0.57. Six conduction edges by internal photoemission were from 0.4 eV too low to 1.4 eV too high. These figures are from before hydrogen was tethered to the anions in the melt. The channel's gap, which the barrier for electrons subtracts, is unchecked, as are the density, the permittivity and the bonds.", "properties": {}}, "caveats": ["By our own rule, a cell is partly crystallised if its cations' strongest Bragg peak is over half a perfect crystal's. Glassy ones have 0.15 to 0.4 of it, and some lie between.", "The hybrid's gaps of these glasses can miss those of real films by about 2 eV either way. Silica's is 9.9 eV against a measured 8.9 (Afanas'ev and Stesmans, 2000)."], "quench_ps": 14.7, "partly_crystallised": false, "density_g_cm3": 3.711, "optical_permittivity_zz": 4.599, "gap_ev": {"r2scan": 3.577, "hse06": 4.761, "dielectric_dependent_pbe0": 5.212, "dielectric_dependent_pbe0_with_vibrations": 4.944}, "cations": {"Sc": {"anions_around": 6.2, "median_bond_angstrom": 2.133}, "Ti": {"anions_around": 5.5, "median_bond_angstrom": 1.93}}, "largest_force_left_ev_angstrom": 0.049, "structure_from_learned_potential": {"lattice_angstrom": [[11.155, 0.0, 0.0], [0.0, 11.155, 0.0], [0.0, 0.0, 11.155]], "sites_fractional": [["O", 0.5422, 0.6871, 0.0464], ["Sc", 0.2266, 0.2521, 0.9998], ["O", 0.8471, 0.3669, 0.4741], ["O", 0.23, 0.6227, 0.302], ["Sc", 0.7094, 0.053, 0.0345], ["O", 0.2065, 0.8887, 0.7064], ["Sc", 0.8684, 0.6176, 0.2146], ["O", 0.4941, 0.6992, 0.4024], ["O", 0.9958, 0.7623, 0.8372], ["Ti", 0.3376, 0.2839, 0.7383], ["O", 0.8786, 0.9424, 0.266], ["Ti", 0.6616, 0.6246, 0.3882], ["O", 0.9284, 0.9125, 0.5224], ["Ti", 0.4092, 0.9975, 0.2756], ["O", 0.6986, 0.8079, 0.4486], ["O", 0.4901, 0.7548, 0.6784], ["O", 0.7035, 0.538, 0.861], ["Ti", 0.3376, 0.7325, 0.3706], ["Sc", 0.2914, 0.0046, 0.566], ["O", 0.7609, 0.2463, 0.784], ["O", 0.1177, 0.272, 0.4122], ["Sc", 0.697, 0.9118, 0.284], ["Sc", 0.6871, 0.353, 0.9141], ["O", 0.4088, 0.9013, 0.9037], ["Ti", 0.6805, 0.7643, 0.0559], ["O", 0.7832, 0.6089, 0.5043], ["O", 0.5065, 0.2976, 0.7366], ["O", 0.2912, 0.3956, 0.8793], ["Sc", 0.9634, 0.3072, 0.0795], ["Ti", 0.9777, 0.3635, 0.3765], ["O", 0.1748, 0.3444, 0.6919], ["O", 0.0604, 0.0375, 0.8713], ["Ti", 0.876, 0.1225, 0.2581], ["O", 0.8722, 0.2957, 0.2479], ["O", 0.8862, 0.1379, 0.0131], ["Ti", 0.0081, 0.8407, 0.2521], ["O", 0.0134, 0.8895, 0.0782], ["Ti", 0.5878, 0.6315, 0.7956], ["O", 0.3049, 0.1599, 0.8437], ["Ti", 0.513, 0.8956, 0.7831], ["O", 0.0015, 0.6908, 0.5909], ["Sc", 0.8949, 0.4967, 0.5955], ["Ti", 0.5092, 0.2548, 0.1174], ["O", 0.2101, 0.8035, 0.9688], ["O", 0.5759, 0.4867, 0.4361], ["O", 0.4466, 0.101, 0.1581], ["O", 0.0635, 0.568, 0.9743], ["Ti", 0.7806, 0.9023, 0.8057], ["Ti", 0.402, 0.4754, 0.9836], ["O", 0.5745, 0.3013, 0.249], ["O", 0.6209, 0.2028, 0.9999], ["O", 0.0479, 0.694, 0.1581], ["O", 0.616, 0.2818, 0.5321], ["Sc", 0.9336, 0.1792, 0.8182], ["O", 0.4395, 0.5811, 0.8416], ["O", 0.3027, 0.1868, 0.6061], ["O", 0.0432, 0.4696, 0.5036], ["O", 0.0058, 0.4973, 0.2781], ["O", 0.3555, 0.875, 0.4579], ["O", 0.9486, 0.4853, 0.7636], ["O", 0.3644, 0.8362, 0.2191], ["O", 0.1297, 0.9051, 0.3223], ["O", 0.5493, 0.4199, 0.0136], ["Sc", 0.1273, 0.0882, 0.35], ["O", 0.5458, 0.9734, 0.364], ["O", 0.7223, 0.0928, 0.2136], ["Sc", 0.5302, 0.8594, 0.5108], ["Ti", 0.1025, 0.755, 0.7104], ["Sc", 0.1162, 0.4544, 0.8247], ["O", 0.9819, 0.207, 0.6434], ["O", 0.9452, 0.7224, 0.3582], ["O", 0.3163, 0.5881, 0.0692], ["O", 0.1897, 0.6235, 0.7523], ["O", 0.3042, 0.0808, 0.3669], ["O", 0.7407, 0.5166, 0.2901], ["Sc", 0.8753, 0.5571, 0.9131], ["Ti", 0.0364, 0.0426, 0.0312], ["Sc", 0.2399, 0.9872, 0.876], ["Ti", 0.5326, 0.4153, 0.5885], ["O", 0.6227, 0.9087, 0.1125], ["O", 0.2017, 0.0716, 0.0415], ["O", 0.0316, 0.1277, 0.1892], ["O", 0.4727, 0.9869, 0.6445], ["O", 0.1253, 0.0667, 0.5336], ["O", 0.8311, 0.6739, 0.043], ["O", 0.8388, 0.4062, 0.0018], ["O", 0.8763, 0.0175, 0.741], ["O", 0.7392, 0.0739, 0.557], ["Sc", 0.6873, 0.3539, 0.3711], ["Sc", 0.3792, 0.7646, 0.0516], ["Sc", 0.3475, 0.6188, 0.6615], ["Ti", 0.8475, 0.7732, 0.5344], ["O", 0.604, 0.5409, 0.6585], ["O", 0.7874, 0.7845, 0.6841], ["O", 0.6431, 0.0071, 0.8059], ["O", 0.3744, 0.4486, 0.613], ["O", 0.2508, 0.6799, 0.5186], ["O", 0.9301, 0.1313, 0.4086], ["Sc", 0.6379, 0.1653, 0.6772], ["Sc", 0.1537, 0.535, 0.1537], ["O", 0.633, 0.7858, 0.8574], ["O", 0.7135, 0.732, 0.2319], ["Sc", 0.0943, 0.6216, 0.4305], ["Ti", 0.8956, 0.0651, 0.568], ["Ti", 0.1345, 0.2333, 0.5747], ["Ti", 0.0645, 0.7452, 0.9923], ["O", 0.0567, 0.2883, 0.9126], ["O", 0.7982, 0.9017, 0.9651], ["O", 0.1286, 0.3613, 0.1203], ["O", 0.3624, 0.3318, 0.0858]]}, "structure_after_r2scan": {"lattice_angstrom": [[10.952, -0.423, -0.1], [-0.423, 10.841, 0.287], [-0.1, 0.287, 11.243]], "sites_fractional": [["O", 0.5391, 0.6535, 0.0479], ["Sc", 0.2393, 0.2653, 0.0321], ["O", 0.8163, 0.3404, 0.4711], ["O", 0.223, 0.6291, 0.3147], ["Sc", 0.7016, 0.0433, 0.0043], ["O", 0.2167, 0.9, 0.7147], ["Sc", 0.8579, 0.6019, 0.2194], ["O", 0.4918, 0.7036, 0.4087], ["O", 0.9971, 0.7521, 0.843], ["Ti", 0.337, 0.2889, 0.7663], ["O", 0.872, 0.9463, 0.2919], ["Ti", 0.6384, 0.6083, 0.4427], ["O", 0.9206, 0.9154, 0.5334], ["Ti", 0.4085, 0.0101, 0.28], ["O", 0.7039, 0.7874, 0.4453], ["O", 0.4996, 0.7732, 0.6656], ["O", 0.7258, 0.5282, 0.7951], ["Ti", 0.3378, 0.7423, 0.3818], ["Sc", 0.2972, 0.0136, 0.5697], ["O", 0.7721, 0.2696, 0.7366], ["O", 0.1291, 0.2889, 0.4167], ["Sc", 0.6892, 0.9, 0.2596], ["Sc", 0.6801, 0.3464, 0.8764], ["O", 0.4111, 0.8982, 0.9036], ["Ti", 0.689, 0.7469, 0.041], ["O", 0.7835, 0.5839, 0.5431], ["O", 0.517, 0.3106, 0.7376], ["O", 0.3091, 0.4072, 0.893], ["Sc", 0.9621, 0.3141, 0.0749], ["Ti", 0.9657, 0.3504, 0.3937], ["O", 0.166, 0.3156, 0.7291], ["O", 0.0691, 0.0438, 0.8669], ["Ti", 0.8669, 0.1279, 0.2555], ["O", 0.8669, 0.3013, 0.2398], ["O", 0.8805, 0.1381, 0.9796], ["Ti", 0.9929, 0.8454, 0.2593], ["O", 0.9976, 0.8939, 0.0837], ["Ti", 0.6159, 0.6415, 0.7539], ["O", 0.3296, 0.1666, 0.8782], ["Ti", 0.5132, 0.8966, 0.7832], ["O", 0.0167, 0.7046, 0.597], ["Sc", 0.8619, 0.4277, 0.6255], ["Ti", 0.5238, 0.2597, 0.0965], ["O", 0.2072, 0.8168, 0.9931], ["O", 0.5279, 0.4618, 0.4221], ["O", 0.4366, 0.1061, 0.1466], ["O", 0.0617, 0.5645, 0.9876], ["Ti", 0.7853, 0.8947, 0.7994], ["Ti", 0.4348, 0.5052, 0.9929], ["O", 0.6102, 0.2841, 0.2231], ["O", 0.6121, 0.1926, 0.9715], ["O", 0.0327, 0.693, 0.1681], ["O", 0.5743, 0.2615, 0.5224], ["Sc", 0.9553, 0.1997, 0.8063], ["O", 0.4733, 0.581, 0.8251], ["O", 0.3106, 0.1932, 0.6256], ["O", 0.0196, 0.4524, 0.5245], ["O", 0.0003, 0.4946, 0.2982], ["O", 0.3708, 0.8953, 0.4601], ["O", 0.9701, 0.462, 0.768], ["O", 0.366, 0.8458, 0.2275], ["O", 0.1222, 0.9196, 0.3205], ["O", 0.5719, 0.4182, 0.9942], ["Sc", 0.1309, 0.1077, 0.3492], ["O", 0.5613, 0.9856, 0.3486], ["O", 0.7276, 0.0735, 0.1776], ["Sc", 0.5561, 0.8931, 0.5099], ["Ti", 0.1139, 0.7562, 0.7218], ["Sc", 0.135, 0.4598, 0.8435], ["O", 0.9794, 0.2136, 0.6245], ["O", 0.939, 0.7151, 0.3745], ["O", 0.3171, 0.601, 0.0686], ["O", 0.2092, 0.629, 0.7632], ["O", 0.31, 0.1025, 0.3639], ["O", 0.7186, 0.5349, 0.3245], ["Sc", 0.8868, 0.555, 0.8946], ["Ti", 0.0273, 0.0523, 0.0221], ["Sc", 0.2445, 0.9939, 0.8973], ["Ti", 0.4943, 0.3981, 0.5771], ["O", 0.599, 0.8848, 0.0885], ["O", 0.1939, 0.0766, 0.0552], ["O", 0.0145, 0.1374, 0.1791], ["O", 0.4804, 0.0087, 0.6504], ["O", 0.1311, 0.0761, 0.5307], ["O", 0.8174, 0.6389, 0.0319], ["O", 0.8362, 0.3913, 0.9728], ["O", 0.8771, 0.0274, 0.7371], ["O", 0.7138, 0.0456, 0.5554], ["Sc", 0.6597, 0.3497, 0.3722], ["Sc", 0.4021, 0.779, 0.0645], ["Sc", 0.3614, 0.6198, 0.6592], ["Ti", 0.8567, 0.7538, 0.5349], ["O", 0.5606, 0.5616, 0.6087], ["O", 0.7721, 0.7711, 0.6868], ["O", 0.6527, 0.0075, 0.8095], ["O", 0.3446, 0.4379, 0.6195], ["O", 0.2542, 0.6831, 0.5264], ["O", 0.9289, 0.1472, 0.4082], ["Sc", 0.6235, 0.1589, 0.6643], ["Sc", 0.1594, 0.5437, 0.1643], ["O", 0.6284, 0.7784, 0.8562], ["O", 0.7523, 0.7486, 0.198], ["Sc", 0.0853, 0.6113, 0.4442], ["Ti", 0.8805, 0.0652, 0.5637], ["Ti", 0.1467, 0.2412, 0.578], ["Ti", 0.056, 0.752, 0.0072], ["O", 0.0733, 0.284, 0.9367], ["O", 0.8011, 0.8872, 0.9591], ["O", 0.137, 0.3654, 0.1388], ["O", 0.3877, 0.3574, 0.1026]]}, "run_times": ["r²SCAN and HSE06 on the channel in our DFT code, 2 runs (3 to 12 atoms): 8 to 30 s each on 16 vCPUs (AMD EPYC, Intel Xeon).", "melt, quench and vibrations of the glass with PET-MAD, 6 runs (110 atoms): 2,311 to 3,301 s each on 4 vCPUs (AMD EPYC).", "r²SCAN relaxation of the glass in our DFT code, 6 runs (110 atoms): 186 to 826 s each on 16 vCPUs (AMD EPYC, Intel Xeon).", "levels of the glass in our DFT code, once with HSE06 and twice with dielectric-dependent PBE0, 6 runs (110 atoms): 238 to 871 s each on 16 vCPUs (AMD EPYC, Intel Xeon).", "melt and quench of the film with PET-MAD, 16 runs (133 atoms): 945 to 2,440 s each on 4 vCPUs (AMD EPYC, Intel Xeon).", "relaxation of the sheet on the film with PET-MAD and D3, 16 runs (169 atoms): 344 to 1,598 s each on 4 vCPUs (AMD EPYC, Intel Xeon).", "r²SCAN+rVV10 relaxation of the stack in our DFT code, 16 runs (169 atoms): 71 to 302 s each on 16 vCPUs (AMD EPYC, Intel Xeon)."]}